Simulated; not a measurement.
{"formula": "Tl6UO12", "space_group": "R-3", "property": "spin–orbit splittings at the band edges", "method": {"name": "r²SCAN with spin–orbit coupling", "program": "dft", "known_error": "In our tests on 11 semiconductors with no atom heavier than tellurium, r²SCAN's split-off energies were typically 5% under the measured ones (in Carrier and Wei, arXiv:cond-mat/0403409), while its gaps are usually too narrow, and its spin splittings have had only one test against measurement (Sakano et al., arXiv:1205.3005)."}, "notes": ["The bands, and so the gap, were made self-consistent with spin–orbit coupling, with no atom moved.", "The crystal has an inversion, which with time reversal keeps every level twofold, so no band's spins are split.", "Coordinates of k are in the reciprocal axes of the conventional cell.", "The remaining notes are on the crystal's structure and ground state.", "Where empty 5f levels set the gap, that in r²SCAN can be far narrower than a hybrid functional's, and we haven't tested it against measurement.", "With spin–orbit coupling a gap in r²SCAN is usually too narrow, so it needn't be nearer the real one than the gap without."], "values": {"r²SCAN_gap_without_the_coupling_eV": 0.62, "r²SCAN_gap_with_the_coupling_eV": 0.47, "valence_top_at": "zone-boundary point k = (0.5, 0, 0.5)", "conduction_bottom_at": "Γ", "valence_spin_splitting_meV": 0, "valence_spin_splitting_coefficient_α_eV_Å": 0, "conduction_spin_splitting_meV": 0, "conduction_spin_splitting_coefficient_α_eV_Å": 0}, "structure": {"cell": {"a": 9.966, "c": 9.427}, "sites": [["Tl", "18f", 0.0344, 0.2512, 0.6448], ["U", "3a", 0, 0, 0], ["O", "18f", 0.0193, 0.1838, 0.8792], ["O", "18f", 0.0177, 0.2189, 0.3951]], "relaxed_in": "r²SCAN", "starting_structure": "a calculated one from the Alexandria database"}, "ground_state": {"method": "r²SCAN", "program": "dft", "energy_above_hull_meV_per_atom": 5, "magnetic_order": "none"}, "notes_on_the_results": {"notes": ["Without the coupling, neither edge is a threefold level that lies clear of the other bands, so no split-off energy is given."]}, "run_times": {"this_property": ["r²SCAN+SOC single point with band energies (19 atoms, 4×4×4 k-mesh, with a search for the band edges over many further k-points): 24 s on 16 vCPUs (Intel Xeon)."]}}